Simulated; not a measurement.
{"formula": "NaGaGe2O6", "space_group": "C2/c", "property": "refractive index and optical absorption", "method": {"name": "r²SCAN by independent particles, moved to HSE06's gap, without excitons, local fields, phonons or spin–orbit coupling", "program": "dft", "known_error": "In our tests on 54 crystals with direct gaps over 1.2 eV, it missed the refractive index measured below the gap by 3% on average, while Abbe numbers were about a quarter too high, and absorption near the edge was often only half the measured."}, "notes": ["The remaining notes are on the crystal's structure and ground state.", "The gap in r²SCAN is typically 20 to 30% too narrow, by our tests."], "structure": {"cell": {"a": 9.92, "b": 8.81, "c": 5.465, "beta": 107.34}, "sites": [["Na", "4e", 0, 0.1959, 0.25], ["Ga", "4e", 0, 0.593, 0.25], ["Ge", "8f", 0.2116, 0.0962, 0.7734], ["O", "8f", 0.1034, 0.4188, 0.1269], ["O", "8f", 0.1374, 0.0132, 0.9946], ["O", "8f", 0.142, 0.2749, 0.692]], "relaxed_in": "r²SCAN", "starting_structure": "a measured one from the Crystallography Open Database"}, "values": {"refractive_index_at_long_wavelengths": 1.76, "electronic_permittivity": 3.1, "refractive_index_at_589_nm": 1.78, "refractive_index_at_589_nm_by_polarisation": {"at 4° from c": 1.77, "along b": 1.78, "nearly perpendicular to the bc plane": 1.8}, "birefringence_at_long_wavelengths": 0.03, "birefringence_at_589_nm": 0.031, "abbe_number": 48, "onset_of_direct_absorption_at_1_per_μm_eV": 5.14, "onset_above_band_gap_eV": 0.34, "onset_of_direct_absorption_at_10_per_μm_eV": 5.84, "direct_absorption_at_589_nm_per_μm": 0, "efficiency_of_an_ideal_solar_cell_0.5_μm_thick_by_direct_absorption_percent": 0.0}, "ground_state": {"method": "r²SCAN", "program": "dft", "energy_above_hull_meV_per_atom": 0, "magnetic_order": "none"}, "notes_on_the_results": {"notes": ["Every transition is moved up by 1.18 eV, which makes the least direct gap 5.05 eV, as in HSE06. The band gap in HSE06 is 4.80 eV, and without phonons nothing is absorbed between the two.", "The transition across r²SCAN's least direct gap, at Γ, is forbidden or nearly so: its Kane energy 2|p|²/m is under 0.01 eV. The first transition at that point whose mean Kane energy is 1 eV or more lies 0.07 eV higher.", "Some polarisation reaches 1 per μm at 5.10 eV, and at 5.25 eV all of them do, a spread of 0.15 eV. The first polarisation lies perpendicular to the ab plane and the last at 3° from a, 89° apart.", "Up to 12 eV, the mean ε₂, smoothed, has a peak of 2.9 at 9.3 eV.", "The onsets share the error of HSE06's gap. In our tests on crystals other than halides to which it gave 4 to 6 eV, HSE06 missed 14 measured band gaps by 0.4 eV on average, nearly always too narrow, and 28 edges of absorption by as much, either way."]}, "run_times": {"this_property": ["HSE06 single point with band energies (20 atoms, 30 k-points, bands at 4 k-points): 37 s on 16 vCPUs (Intel Xeon).", "r²SCAN single point with independent-particle optics, 2 runs (20 atoms, 75 k-points): 27 s (1 k-point for the optics, 33 empty bands) and 6.3 min (53 empty bands) on 4 vCPUs (AMD EPYC).", "Together these used 37 vCPU-minutes."]}}